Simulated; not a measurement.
{"formula": "LaNiGa2", "space_group": "R-3m", "property": "Bader charges", "method": {"name": "r²SCAN, with Bader's analysis of the density", "program": "our DFT code", "known_error": "In our tests on over 100 crystals, our DFT code's and VASP's mean charges of an element differed by 0.01 e in the median, and by about 0.3 e at most, in perchlorates, where our DFT code's match a calculation with all the electrons."}, "notes": ["A Bader charge is not an oxidation state: in a salt it's usually smaller, and in an alloy it also counts how the atoms share the space.", "Our own script averages the atoms' charges, and gives any maximum of the density on a bond between two like atoms of a non-metal or metalloid to those atoms.", "Electrons between the atoms, as in an electride, count as an atom's unless the density has a maximum there."], "values": {"mean_charges_e": {"La": 1.41, "Ni": -0.64, "Ga": -0.38}, "mean_basin_volumes_Å3": {"La": 24.2, "Ni": 17.3, "Ga": 19.2}}, "structure": {"cell": {"a": 4.105, "c": 16.453}, "sites": [["La", "3a", 0, 0, 0], ["Ni", "3b", 0, 0, 0.5], ["Ga", "6c", 0, 0, 0.2061]], "relaxed_in": "r²SCAN", "starting_structure": "a calculated one from the Alexandria database"}, "ground_state": {"method": "r²SCAN", "program": "our DFT code", "energy_above_hull_meV_per_atom": 61, "magnetic_order": "none"}, "notes_on_the_results": {"notes": ["The remaining notes are on the crystal's structure and ground state.", "The crystal lies 61 meV per atom above another structure of this formula, one from the Materials Project in space group Cmmm."]}, "run_times": {"this_property": ["Our DFT code, r²SCAN single point with Bader charges (4 atoms, 2,560 k-points): 40 s on 4 vCPUs (Intel Xeon)."]}}